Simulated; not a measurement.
{"series": "Core levels after a step on bare Ru(0001): HY dissociates at a bond to H", "what_changes": "the molecule HY", "about": "These values are gathered from the members' own records, and the series may have further members that aren't given here. A pair of members is compared in the methods that have both. The methods disagree on it if two put it in opposite orders, each by more than any stated margin, and it's otherwise too close to tell if one is within that margin. Signs are counted likewise. A percentage is null where the mean size is within the margin. Agreement between methods doesn't show that they're right.", "quantities": [{"quantity": "C 1s binding energy from the Fermi level, in eV", "methods_and_checks": ["Plane-wave PAW DFT in VASP 6.6.1, as the difference of total energies with and without a core hole, corrected on a surface for the hole's periodic images. Each functional takes the same structure, which r²SCAN+rVV10 in our DFT code relaxed, mostly from a learned potential's proposal. Each element's binding energies are tied to one measured line, so the functionals' agreement on their size shows little, and it's their changes between members that test them. The runs have a frozen core, and on our test molecules r²SCAN's 2p shifts of Al, Si, P and S were on average 6 to 7% larger than all-electron PySCF's, by up to 0.6 eV, and some metals' were off by as large a share or more. A small shift whose initial- and final-state parts nearly cancel can be off by a larger one. A member with unlike atoms of an element gives the sort that its note names. Unless the quantity names an element, that atom can be of another element from one member to the next, as the one that binds comes first. Outside metals each face has its own zero, its vacuum level, so a change of binding energy between faces includes that of their potentials, and spectra wouldn't show it as it stands. Members can differ in their site and coverage, and their own records have the known errors."], "members": [{"member": "EtSH", "note": "1s of C in C2H5S, bonded to 2 H, C and S; its sort is unchecked against measurements", "r²SCAN": 284.93, "RPBE": 284.94, "PBEsol": 284.94}, {"member": "aniline", "note": "1s of C in C6H6N, bonded to H and 2 C, and to Ru of the surface; the mean of 3 at 284.20 and 2 at 284.53 in r²SCAN; its sort is unchecked against measurements", "r²SCAN": 284.33, "RPBE": 284.33, "PBEsol": 284.41}], "agreement": {"margin": 0.1, "all methods": {"on_each_member's_sign": {"agree": 2, "disagree": 0}, "on_each_pair's_order": {"agree": 1, "disagree": 0}}, "RPBE against r²SCAN": {"on_each_member's_sign": {"agree": 2, "disagree": 0}, "on_each_pair's_order": {"agree": 1, "disagree": 0}, "mean_difference": 0.005, "mean_absolute_difference_as_percent_of_the_mean_size": 0.0, "mean_absolute_difference_in_changes_between_members_as_percent_of_their_mean_size": 1.7}, "PBEsol against r²SCAN": {"on_each_member's_sign": {"agree": 2, "disagree": 0}, "on_each_pair's_order": {"agree": 1, "disagree": 0}, "mean_difference": 0.045, "mean_absolute_difference_as_percent_of_the_mean_size": 0.0, "mean_absolute_difference_in_changes_between_members_as_percent_of_their_mean_size": 11.7}}}, {"quantity": "shift from the substrate's own line, of a surface atom that the species has changed, in eV", "methods_and_checks": ["Plane-wave PAW DFT in VASP 6.6.1, as the difference of total energies with and without a core hole, corrected on a surface for the hole's periodic images. Each functional takes the same structure, which r²SCAN+rVV10 in our DFT code relaxed, mostly from a learned potential's proposal. Each element's binding energies are tied to one measured line, so the functionals' agreement on their size shows little, and it's their changes between members that test them. The runs have a frozen core, and on our test molecules r²SCAN's 2p shifts of Al, Si, P and S were on average 6 to 7% larger than all-electron PySCF's, by up to 0.6 eV, and some metals' were off by as large a share or more. A small shift whose initial- and final-state parts nearly cancel can be off by a larger one. A member with unlike atoms of an element gives the sort that its note names. Unless the quantity names an element, that atom can be of another element from one member to the next, as the one that binds comes first. Outside metals each face has its own zero, its vacuum level, so a change of binding energy between faces includes that of their potentials, and spectra wouldn't show it as it stands. Members can differ in their site and coverage, and their own records have the known errors."], "members": [{"member": "EtSH", "note": "3d5/2 of surface Ru bonded to 9 Ru, and to S of the species; its sort is unchecked against measurements", "r²SCAN": -0.28, "RPBE": -0.27, "PBEsol": -0.26}, {"member": "H₂", "note": "3d5/2 of surface Ru bonded to H and 9 Ru", "r²SCAN": -0.32, "RPBE": -0.31, "PBEsol": -0.3}, {"member": "H₂O", "note": "3d5/2 of surface Ru bonded to 9 Ru, and to O of the species", "r²SCAN": -0.21, "RPBE": -0.2, "PBEsol": -0.18}, {"member": "NH₃", "note": "3d5/2 of surface Ru bonded to 9 Ru, and to N of the species", "r²SCAN": -0.13, "RPBE": -0.13, "PBEsol": -0.11}, {"member": "N₂H₄", "note": "3d5/2 of surface Ru bonded to 9 Ru, and to N of the species", "r²SCAN": -0.18, "RPBE": -0.17, "PBEsol": -0.15}, {"member": "aniline", "note": "3d5/2 of surface Ru bonded to 9 Ru, and to N of the species; its sort is unchecked against measurements", "r²SCAN": -0.12, "RPBE": -0.11, "PBEsol": -0.08}], "agreement": {"margin": 0.1, "all methods": {"on_each_member's_sign": {"agree": 5, "disagree": 0, "too_close_to_tell": 1}, "on_each_pair's_order": {"agree": 6, "disagree": 0, "too_close_to_tell": 9}}, "RPBE against r²SCAN": {"on_each_member's_sign": {"agree": 6, "disagree": 0}, "on_each_pair's_order": {"agree": 6, "disagree": 0, "too_close_to_tell": 9}, "mean_difference": 0.00833, "mean_absolute_difference_as_percent_of_the_mean_size": 4.0, "mean_absolute_difference_in_changes_between_members_as_percent_of_their_mean_size": null}, "PBEsol against r²SCAN": {"on_each_member's_sign": {"agree": 5, "disagree": 0, "too_close_to_tell": 1}, "on_each_pair's_order": {"agree": 6, "disagree": 0, "too_close_to_tell": 9}, "mean_difference": 0.0267, "mean_absolute_difference_as_percent_of_the_mean_size": 12.9, "mean_absolute_difference_in_changes_between_members_as_percent_of_their_mean_size": null}}}, {"quantity": "N 1s binding energy from the Fermi level, in eV", "methods_and_checks": ["Plane-wave PAW DFT in VASP 6.6.1, as the difference of total energies with and without a core hole, corrected on a surface for the hole's periodic images. Each functional takes the same structure, which r²SCAN+rVV10 in our DFT code relaxed, mostly from a learned potential's proposal. Each element's binding energies are tied to one measured line, so the functionals' agreement on their size shows little, and it's their changes between members that test them. The runs have a frozen core, and on our test molecules r²SCAN's 2p shifts of Al, Si, P and S were on average 6 to 7% larger than all-electron PySCF's, by up to 0.6 eV, and some metals' were off by as large a share or more. A small shift whose initial- and final-state parts nearly cancel can be off by a larger one. A member with unlike atoms of an element gives the sort that its note names. Unless the quantity names an element, that atom can be of another element from one member to the next, as the one that binds comes first. Outside metals each face has its own zero, its vacuum level, so a change of binding energy between faces includes that of their potentials, and spectra wouldn't show it as it stands. Members can differ in their site and coverage, and their own records have the known errors."], "members": [{"member": "NH₃", "note": "1s of N in NH2, bonded to 2 H, and to 2 Ru of the surface", "r²SCAN": 398.01, "RPBE": 398.08, "PBEsol": 398.15}, {"member": "N₂H₄", "note": "1s of N in H3N2, bonded to H and N, and to 2 Ru of the surface", "r²SCAN": 399.22, "RPBE": 399.27, "PBEsol": 399.41}, {"member": "aniline", "note": "1s of N in C6H6N, bonded to H and C, and to Ru of the surface; its sort is unchecked against measurements", "r²SCAN": 397.45, "RPBE": 397.47, "PBEsol": 397.56}], "agreement": {"margin": 0.1, "all methods": {"on_each_member's_sign": {"agree": 3, "disagree": 0}, "on_each_pair's_order": {"agree": 3, "disagree": 0}}, "RPBE against r²SCAN": {"on_each_member's_sign": {"agree": 3, "disagree": 0}, "on_each_pair's_order": {"agree": 3, "disagree": 0}, "mean_difference": 0.0467, "mean_absolute_difference_as_percent_of_the_mean_size": 0.0, "mean_absolute_difference_in_changes_between_members_as_percent_of_their_mean_size": 2.8}, "PBEsol against r²SCAN": {"on_each_member's_sign": {"agree": 3, "disagree": 0}, "on_each_pair's_order": {"agree": 3, "disagree": 0}, "mean_difference": 0.147, "mean_absolute_difference_as_percent_of_the_mean_size": 0.0, "mean_absolute_difference_in_changes_between_members_as_percent_of_their_mean_size": 4.5}}}]}